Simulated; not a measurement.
{"formula": "Ca2NiSbO6", "space_group": "P2_1/m", "property": "relaxed structure and formation energy", "method": {"name": "r²SCAN+U (U = 2.4 eV on Ni)", "program": "dft", "known_error": "On oxides and halides with a U in our tests, it missed measured formation enthalpies by 0.03 eV per atom and volumes by 1% on average. Its competing phases and elements may have used any of our builds. Put on one zero, their energies agreed within 0.13 meV per atom in nine of ten, but about one magnetic run in fifty ended in another state."}, "notes": ["A learned potential took the relaxation's first steps, and DFT finished it. No distortion of lower symmetry was looked for, except any that an order of spins or orbitals brings, so the crystal may be unstable against one.", "The values with spin–orbit coupling rest on a further run, with no atom moved and the spins started along c. All the others leave it out.", "The hull is built from a list of measured and predicted phases of these elements, in the same method. Most of those were relaxed by a learned potential and then loosely by DFT, which in a few left the potential's cell as it was.", "The energies of the metals with a U, and of O₂, F₂ and Cl₂, each have a shift that is fitted to measured formation enthalpies.", "A label such as Ca1 counts that element's sites, in the structure's order.", "The formation energy is relative to fcc Ca, Ni's fitted energy, rhombohedral Sb and O₂'s fitted energy.", "Our list of phases has no other structure of this formula, so none was compared.", "r²SCAN+U can choose the wrong magnetic order, or give one to a crystal that really has none."], "caution": "Some of these results are doubtful; see the notes after them.", "structure": {"cell": {"a": 5.454, "b": 7.618, "c": 5.542, "beta": 87.85}, "sites": [["Ca", "2e", 0.0178, 0.25, 0.4381], ["Ca", "2e", 0.4936, 0.25, 0.9592], ["Ni", "2a", 0, 0, 0], ["Sb", "2d", 0.5, 0, 0.5], ["O", "2e", 0.5989, 0.25, 0.5329], ["O", "2e", 0.9134, 0.25, 0.0321], ["O", "4f", 0.2012, 0.0473, 0.7043], ["O", "4f", 0.3091, 0.0483, 0.2165]], "relaxed_in": "r²SCAN+U (U = 2.4 eV on Ni)", "before_relaxation": {"source": "a calculated one from the Alexandria database", "space_group": "P2_1/m", "cell": {"a": 5.481, "b": 7.731, "c": 5.658, "beta": 90.62}, "sites": [["Ca", "2e", 0.0168, 0.25, 0.4307], ["Ca", "2e", 0.4844, 0.25, 0.9541], ["Ni", "2a", 0, 0, 0], ["Sb", "2d", 0.5, 0, 0.5], ["O", "2e", 0.6041, 0.25, 0.535], ["O", "2e", 0.9074, 0.25, 0.0303], ["O", "4f", 0.2082, 0.0478, 0.6963], ["O", "4f", 0.3049, 0.0508, 0.2082]]}}, "values": {"formation_energy_eV_per_atom": -2.213, "energy_above_hull_meV_per_atom": 58, "band_gap_eV": 0.0, "states_at_fermi_level_per_eV_per_atom": 0.05, "unenhanced_sommerfeld_coefficient_mJ_per_K2_per_mol_of_atoms": 0.11, "density_g_per_cm3": 5.15, "volume_Å3_per_atom": 11.51, "magnetic_order": "ferromagnetic", "kind_of_order_is_decided_in_this_method": false, "net_moment_μB_per_formula_unit": 1.0, "formation_energy_with_spin_orbit_eV_per_atom": -2.21, "band_gap_with_spin_orbit_eV": 0.0, "states_at_fermi_level_with_spin_orbit_per_eV_per_atom": 0.05, "dimensions_of_bonding": 3, "is_polar": false, "nearest_neighbours_Å": {"Sb–O": 1.95, "Ni–O": 1.97, "Ca–O": 2.3}, "neighbours": {"Ca1": "8 O at 2.33 to 2.69 Å [2 more O at 3.23 to 3.32 Å]", "Ca2": "8 O at 2.30 to 2.68 Å [2 more O at 3.18 to 3.25 Å]", "Ni": "6 O (4 at 1.97 and 2 at 2.14 Å) [NiO₆ octahedron]", "Sb": "6 O (2 at 1.95, 2 at 1.98 and 2 at 1.99 Å) [SbO₆ octahedron]", "O1": "2 Sb at 1.99 Å (146° apart) and 2 Ca at 2.33 and 2.41 Å", "O2": "2 Ni at 1.97 Å (151° apart) and 2 Ca at 2.34 Å", "O3 and O4": "1 Ni at 1.97 to 2.14 Å, 1 Sb at 1.95 to 1.98 Å and 3 Ca at 2.30 to 2.69 Å"}, "shortest_distances_of_other_pairs_Å": {"Ca–Ni": 3.09, "Ca–Sb": 3.18, "Ca–Ca": 3.64, "Ni–Ni": 3.81, "Sb–Sb": 3.81, "Ni–Sb": 3.81}, "lowest_mixture_of_other_formulas": [{"formula": "Ca2Sb2O7", "space_group": "Imma", "share_of_atoms": 0.55, "formation_energy_eV_per_atom": -2.454, "structure_is_from": "the Materials Project"}, {"formula": "Ca3Ni2O6", "space_group": "R-3c", "share_of_atoms": 0.309, "formation_energy_eV_per_atom": -2.285, "structure_is_by_analogy": true}, {"formula": "Ni7O8", "space_group": "Fm-3m", "share_of_atoms": 0.094, "formation_energy_eV_per_atom": -1.166, "structure_is_from": "our own calculations"}, {"formula": "CaO2", "space_group": "C2/c", "share_of_atoms": 0.047, "formation_energy_eV_per_atom": -2.259, "structure_is_from": "OQMD"}], "energy_above_that_mixture_meV_per_atom": 58}, "notes_on_the_results": {"notes": ["The states at the Fermi level are averaged over about 0.1 eV. Its bands overlap so little that this average may be what gives it most of them, so they and the Sommerfeld coefficient are only rough.", "Through its 8 O, Ca1 shares faces with 2 Ni, edges with 4 Ca and 4 Sb, and corners with 6 Ca and 2 Ni. Through its 8 O, Ca2 shares faces with 2 Sb, edges with 4 Ca and 4 Ni, and corners with 6 Ca and 2 Sb. Through its 6 O, Ni shares faces with 2 Ca, edges with 4 Ca, and corners with 2 Ca, 2 Ni (Ni–O–Ni 151°) and 4 Sb. Through its 6 O, Sb shares faces with 2 Ca, edges with 4 Ca, and corners with 2 Ca, 4 Ni and 2 Sb (Sb–O–Sb 146°).", "The relaxed crystal is itself among the listed phases, one from Alexandria.", "The magnetic order is undecided, since the lowest states are too close to rank with confidence.", "Occupations of the d shells' natural orbitals, out of 1 for each spin, with U = 2.4 eV on Ni: Ni, majority 1.00 × 2, 0.99, 0.98, 0.76 and minority 1.00 × 3, 0.25, 0.17.", "The electrons with a U may settle in several states, and this is the lowest that a search found in this cell.", "Any gap is under 0.05 eV, as the valence and conduction bands touch or nearly do. They are at most 0.04 eV apart.", "With spin–orbit coupling any gap is at most 0.04 eV.", "The crystal comes out as a metal with its U, which suits insulators: a U favours moments, and an order of charges or orbitals that would open a gap can be missed."]}, "run_times": {"relaxation_and_ground_state": ["The learned potential PET-OMat, first guess at the structure, which DFT may not use (20 atoms): 14 s on 4 vCPUs (Intel Xeon).", "r²SCAN+U single point, 5 runs (20 atoms): from 16 s (24 k-points, spin-polarised, light settings) to 28 s (36 k-points, spin-polarised) on 4 vCPUs, summing to 1.8 min.", "r²SCAN+U single point, 19 runs (spin-polarised): from 15 s (20 atoms, 108 k-points, light settings) to 2.0 min (40 atoms, 240 k-points) on 16 vCPUs, summing to 12 min.", "r²SCAN+U search for the lowest filling of the orbitals, 2 runs (20 atoms, 12 k-points, spin-polarised, light settings): 22 to 49 s each on 4 vCPUs (Intel Xeon).", "r²SCAN+U relaxation, 3 runs (spin-polarised): from 55 s (20 atoms, 168 k-points, 11 steps) to 3.2 min (40 atoms, 240 k-points, 4 steps) on 16 vCPUs (Intel Xeon), summing to 6.4 min.", "r²SCAN+U single point with band energies, 3 runs (20 atoms, 480 k-points, spin-polarised): from 49 s (bands at 10 k-points) to 2.7 min (bands at 21 k-points) on 16 vCPUs (Intel Xeon), summing to 5.0 min.", "r²SCAN+U single point with density of states (20 atoms, 90 k-points, 720-point k-mesh for the density of states, spin-polarised): 50 s on 16 vCPUs (Intel Xeon).", "r²SCAN+U+SOC single point with density of states (20 atoms, 90 k-points, 720-point k-mesh for the density of states): 12 min on 16 vCPUs (Intel Xeon).", "r²SCAN+U+SOC single point with band energies (20 atoms, 90 k-points, bands at 21 k-points): 3.4 min on 16 vCPUs (Intel Xeon).", "Together these used 11 vCPU-hours."]}}